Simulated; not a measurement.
{"formula": "Y5Sn3", "space_group": "P6_3/mcm", "property": "dilute substitutional solute", "of": {"solute": "S"}, "method": {"name": "r²SCAN supercell, relaxed in a fixed cell and corrected for its strain", "program": "dft", "known_error": "In pure non-magnetic metals, plain r²SCAN missed 22 measured heats of solution by 0.13 eV on average and up to 0.5, 32 changes of volume by 0.6 Å³ and up to 3.8, with transition metals' the worst, and 18 bindings with a vacancy by 0.07 eV and up to 0.2, and all three heats at saturation were 0.3 to 0.7 eV too high; no compound was checked; no magnet was checked in this functional."}, "notes": ["One atom of S took the place of one of Sn or Y in a ferromagnetic supercell of 48 atoms that repeats every 11.1 Å, and the atoms were relaxed in the fixed cell. Each of three unlike sites was calculated.", "An element's sites are numbered in the order in which the structure lists them.", "The values leave out spin–orbit coupling."], "caution": "Some of these results are doubtful; see the notes after them.", "values": {"replaces": "Sn", "heat_of_solution_from_its_element_eV": -3.15, "chemical_potential_of_the_replaced_atom_for_that_heat_from_its_element_eV": -2.31, "heat_of_solution_at_saturation_eV": 1.4, "change_of_volume_Å3_per_solute_atom": -12.8}, "structure": {"cell": {"a": 8.956, "c": 6.595}, "sites": [["Y", "4d", "1/3", "2/3", 0], ["Y", "6g", 0.24, 0, 0.25], ["Sn", "6g", 0.6059, 0, 0.25]], "relaxed_in": "r²SCAN", "starting_structure": "a measured one from the Crystallography Open Database"}, "ground_state": {"method": "r²SCAN", "program": "dft", "energy_above_hull_meV_per_atom": 0, "magnetic_order": "ferromagnetic", "kind_of_order_is_decided_in_this_method": false}, "notes_on_the_results": {"notes": ["Its heat of solution on Sn is −3.15 eV, counted from orthorhombic S₈ (space group Fddd), so dissolving it gives off heat. That is for the growth of the host that favours the solute most, with a chemical potential, counted from the element at 0 K, of −2.31 eV for Sn, in equilibrium with elemental Y. The heat would be −2.45 eV on Y2 and 0.19 eV on Y1, in the growth that favours each. So those differences needn't be site preferences. The S prefers the site of Sn to that of Y2 by 1.43 eV where the host is grown poorest in Sn, and the site of Y2 to that of Sn by 0.50 eV where it is poorest in Y. At saturation the heat on Sn is 1.40 eV, with chemical potentials, counted from the elements at 0 K, of −4.55 eV for S and −2.31 eV for Sn, in equilibrium with elemental Y and solid Y₆S₅ from Alexandria. That heat depends on how stable solid Y₆S₅ really is, for which only a predicted structure was used. The higher the heat at saturation, the less dissolves.", "With the S on Sn, relaxing moves the nearest atoms: 9 Y by between 0.11 Å inwards and 0.17 Å outwards. The S ends 0.42 Å off the site, and as nearest neighbours has 9 Y at 2.83 to 3.96 Å and 1 Sn at 3.74 Å. By the cell's stress and the host's bulk modulus, each atom of S would shrink the crystal by 12.8 Å³, or 45% of a mean atom's volume. For the fixed cell's strain, 0.02 eV has been taken off its energy there. The S itself has next to no moment. The cell has a net moment of 1.14 μB.", "On Y2 the S would change the volume by +5.2 Å³, ends 2.72 Å off the site, and has 5 Y at 2.71 to 2.74 Å. On Y1 it would change the volume by +3.8 Å³, ends 1.30 Å off the site, and has 1 Sn at 2.50 Å and 3 Y at 2.67 to 2.87 Å.", "No site between the atoms was calculated. Each cell was relaxed again after the S had been pushed 0.3 Å off its place, so that no symmetry could hold it. That lowered the cell's energy by 0.48 eV for the lone S on Y1, and the results above are for that form. A lower form may still have been missed. Zero-point motion and the entropy of vibrations are left out.", "The remaining notes are on the crystal's structure and ground state.", "The magnetic order is undecided, since the lowest states are too close to rank with confidence. DFT often gives a metal weak moments that the real one lacks, so this one's may not be real."]}, "run_times": {"this_property": ["Choice of a supercell: 2 s on 16 vCPUs (AMD EPYC).", "r²SCAN single point, 2 runs (16 atoms, 324 k-points, spin-polarised): 3.0 to 7.2 min each on 4 vCPUs (Intel Xeon).", "r²SCAN single point, 8 runs: from 45 s (16 atoms, 324 k-points, spin-polarised) to 11 min (48 atoms, 108 k-points, spin-polarised) on 16 vCPUs (AMD EPYC), summing to 24 min.", "r²SCAN relaxation in a fixed cell, 11 runs (48 atoms, 3×3×3 k-mesh): from 2.4 min (spin-polarised, 7 steps) to 11 min (spin-polarised, 20 steps) on 16 vCPUs (AMD EPYC), summing to 58 min.", "Together these used 23 vCPU-hours.", "Its runs, timed or not, include those on the perfect crystal, but not any shared ones behind its elements' energies and its competing phases."]}}